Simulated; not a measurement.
{"formula": "W2NCl8", "space_group": "P-1", "property": "band gap and magnetic moments under pressure", "method": {"name": "r²SCAN+U+rVV10 (U = 3 eV on W), from cells of slightly less and more volume with the shape and atoms relaxed, at 0 K", "program": "dft", "known_error": "In our tests of r²SCAN on nine mostly stiff crystals without moments, the gap's dE/d ln V was on average 1.0 eV from the measured one and its dE/dP 7 meV per GPa, though a soft crystal's error per GPa can be many times that, and those tests say nothing of a magnet's slopes."}, "notes": ["Its molecules, chains or layers are only weakly bound to one another, so the modulus, and any slope per GPa, is rough.", "The slopes leave out spin–orbit coupling, which can change them.", "The remaining notes are on the crystal's structure and ground state.", "r²SCAN+U+rVV10 can choose the wrong magnetic order, or give one to a crystal that really has none."], "caution": "Some of these results are doubtful; see the notes after them.", "structure": {"cell": {"a": 6.237, "b": 6.308, "c": 6.953, "alpha": 89.76, "beta": 98.73, "gamma": 97.11}, "sites": [["W", "2i", 0.0528, 0.904, 0.7678], ["N", "1a", 0, 0, 0], ["Cl", "2i", 0.1128, 0.8036, 0.4129], ["Cl", "2i", 0.218, 0.6142, 0.8758], ["Cl", "2i", 0.2803, 0.2954, 0.3115], ["Cl", "2i", 0.3791, 0.1144, 0.7767]], "relaxed_in": "r²SCAN+U+rVV10 (U = 3 eV on W)", "starting_structure": "a calculated one from the Materials Project"}, "values": {"gap_slope_with_pressure_meV_per_GPa": -14.7, "gap_slope_with_log_volume_eV": 0.18, "least_direct_gap_slope_with_log_volume_eV": 0.07, "log_moment_slope_with_log_volume": 0.03, "hydrostatic_bulk_modulus_GPa": 12.3}, "ground_state": {"method": "r²SCAN+U+rVV10", "program": "dft", "energy_above_hull_meV_per_atom": 40, "band_gap_eV": 1.08, "band_gap_with_spin_orbit_eV": 1.07, "magnetic_order": "ferromagnetic", "kind_of_order_is_decided_in_this_method": false}, "notes_on_the_results": {"notes": ["With 2% less and more volume (steps of 0.02 in ln V), and the shape and atoms relaxed, in the same magnetic order, the pressure changes by +0.27 and −0.22 GPa, which is a bulk modulus of 12.3 GPa. Each 1% of volume changes a by 0.46%, b by 0.45% and c by 0.03%, and the angles too.", "The r²SCAN+U+rVV10 gap changes by −4 meV when squeezed and by +4 meV when stretched, so dE/d ln V is 0.18 eV and dE/dP is −14.7 meV per GPa.", "The least direct gap changes by −2 meV when squeezed and by +1 meV when stretched, so its dE/d ln V is 0.07 eV and its dE/dP is −6.1 meV per GPa.", "The integral of the spin density's size, which is 0.18 μB per atom, changes by −0.07% when squeezed and by +0.05% when stretched, so d ln m/d ln V is 0.03. The net moment doesn't change.", "A slope of under 1 eV in the volume is within the method's error, so even its sign is unsure.", "The remaining notes are on the crystal's structure and ground state.", "The magnetic order is undecided, since the lowest states are too close to rank with confidence.", "Where a spin is spread over several atoms, as here, the gap in r²SCAN+U+rVV10 was mostly from a tenth to nearly all of HSE06's in our tests."]}, "run_times": {"this_property": ["r²SCAN+U+rVV10 relaxation in a fixed cell, 11 runs (11 atoms, 144 k-points, spin-polarised): from 21 s (1 step) to 98 s (5 steps) on 16 vCPUs (AMD EPYC), summing to 8.9 min.", "r²SCAN+U+rVV10 single point with band energies, 3 runs (11 atoms, 144 k-points, spin-polarised): from 17 s (bands at 71 k-points) to 27 s (bands at 85 k-points) on 16 vCPUs (AMD EPYC), summing to 66 s.", "Together these used 2.7 vCPU-hours."]}}